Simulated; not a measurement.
{"film": "amorphous Ga–Zn oxide (Ga:Zn = 1:1)", "defect": "one added H", "method": "Plane-wave PAW DFT in VASP 6.6.1, with the potentials In_d, Ga_d_GW, Zn, O and H, at 450 eV, in a periodic amorphous cell of about 72 metal atoms, made self-consistent at the one k-point (¼, ¼, ¼). Each run begins with a rough one in PBEsol, which in a charged cell gives a BRMIX warning, as it starts from neutral atoms. Every run is a single point at a structure that r²SCAN relaxed in our DFT code, in a cell that a learned potential had quenched. A defect's structure is a minimum from a search about one site. It needn't be the lowest there, nor its charge the stable one. The cell has one defect for about 100 O, and a uniform background cancels any charge. Its O are matched to the perfect film's by the least movement, which also names any vacant site, and a distance from the defect is from the nearest of that site and its H. r²SCAN and LAK are meta-GGAs, and HSE06 is a screened hybrid. A quadrupole coupling, as NMR sees it, is C_Q = eQV_zz/h, where V_zz is the largest principal value in size of the electric field gradient at the nucleus, with the atoms at rest and no spin. η is that tensor's asymmetry, from 0 to 1, and near 1 the sign of C_Q means little. Q is 2.85783 for ²H, −25.58 for ¹⁷O, 772 for ¹¹⁵In, 107 for ⁷¹Ga and 122 for ⁶⁷Zn, in mb (Pyykkö, Mol. Phys. 116, 1328, 2018), the last good to 8%. The cores are frozen, so their polarisation is left out. The atoms described are any H, any hydroxyl's O, the nearest metal to any H on metal and, where electrons are trapped, the nearby metal or pair of metals whose spheres gain most s electrons in r²SCAN. Beside an H, those must also match the metals that hold the electrons in our DFT code. If that leaves no O or no metal, the most changed one is added, which is that within 4 Å whose 1s level the defect moves most, up or down. In, Ga and Zn count as bonded to O within 2.65, 2.35 and 2.5 Å, and to H within 2.45, 2.2 and 2.25, and H to O within 1.3.", "film's_making": "The film is modelled by 8 cubic, periodic and stoichiometric cells of 162 atoms, with no surface and no hydrogen of their own. A learned potential cooled each from a melt, at 10 K/ps from 1,900 to 700 K, at no pressure. r²SCAN relaxed the cells to zero pressure, though a cube keeps a shear stress of about 1 GPa, and aged them: it put a vacancy (neutral, and +2) or a proton at each O, or a hydride beside each metal atom, relaxed, undid that and relaxed again, and kept any form that was over 0.04 eV lower with no O–O or metal–metal bond. A wider search can still find lower ones. A sputtered or ALD film isn't made so, and its structure may differ.", "known_errors": "Against PySCF's r²SCAN with all electrons in 11 small molecules, the gradients at In, Ga and Zn were on average 10 to 12% too small with the usual potentials, and 2 to 4% with semicore ones, which free the next s and p shells. With either they were about 4% too small at O, and 3% too large at H. In four cells of amorphous InGaZnO₄, semicore potentials raised In's by 10%, Ga's by 9% and Zn's by 4%. No value here is corrected for that. In five defects' cells with the usual potentials, a cutoff of 600 eV or four k-points moved an element's in r²SCAN by under 1% on average. No larger cell was tried, and no second code has repeated a film.", "lab_check": "Against seven measured couplings of Zn, Ga and O in crystalline oxides and hydroxides, r²SCAN's median miss was 20%, which misses our bar of 15%, LAK's 20% and HSE06's 18%. r²SCAN's were 20 to 26% too small at three Ga, 43% at the one Zn, and up to 17% too large at three O. With semicore potentials, which we tried afterwards, its median miss was 18%. We found none at In or H, or in a film.", "series": "Quadrupole couplings: added H atoms in amorphous Ga–Zn oxide (Ga:Zn = 1:1)", "cell": {"name": "cell 2, site 155", "atoms_with_no_defect": "Ga36 Zn36 O90", "side_Å": 12.53, "film's_density_g/cm³": 5.17}, "charge": "−1", "hydrogen_is": "a hydroxyl", "atoms_within_4_Å_of_the_defect_or_described_below,_by_their_numbers_in_this_cell,_xyz_in_Å": "H 162: 0.00 0.00 0.00; O 114: -0.53 0.72 -0.40; O 100: 1.08 -0.69 1.44; Ga 0: 0.72 1.83 -1.22; Zn 47: -2.30 0.60 0.78; O 155: 0.70 -1.29 -2.14; O 117: 2.32 1.45 -0.35; Zn 37: 2.08 0.98 1.59; O 137: -2.56 -1.24 -0.21; Zn 68: -1.18 -1.86 -1.92; Zn 42: -0.31 -0.88 2.82; O 113: -1.52 0.53 2.54; Ga 16: 2.23 -2.08 1.26; O 136: -0.74 -3.32 -0.66; Zn 61: -0.44 2.96 1.75; Ga 33: -2.01 -2.84 0.60; O 96: 1.01 2.15 2.64; O 74: 0.13 3.48 -0.81; Zn 70: 2.38 -2.10 -1.71; O 148: 1.19 1.59 -3.03; O 142: -2.19 2.73 0.95; Ga 28: 1.10 -0.25 -3.52; O 126: -1.47 -2.60 2.37; O 91: 2.17 -3.25 -0.13; Zn 69: -2.11 -0.93 -4.11", "about_this_form": ["Its H is bonded as at charge +1, and metals nearby trap the two further electrons. Except in Ga-rich films with no In, such forms nearly always lie over their site's form at +1 in HSE06, even with the Fermi level at the conduction edge.", "The film doesn't go back once this defect is undone, so its changes include a lasting rearrangement."], "nuclei": [{"nucleus": "²H of atom 162", "is": "a hydroxyl's H", "neighbours_(and_how_many_O_each_metal_has)": "nearest O at 0.979 and 1.93 Å; its O has Ga at 1.86 Å (4 O), Zn at 2.14 Å (5 O)", "C_Q_MHz": {"r²SCAN": 0.252, "LAK": 0.251, "HSE06": 0.254}, "η": {"r²SCAN": 0.12, "LAK": 0.12, "HSE06": 0.12}}, {"nucleus": "¹⁷O of atom 114", "is": "a hydroxyl's O", "neighbours_(and_how_many_O_each_metal_has)": "Ga at 1.86 Å (4 O), Zn at 2.14 Å (5 O); H at 0.979 Å", "from_the_defect_Å": 0.98, "in_the_perfect_film": "Ga at 1.85 Å (4 O), Zn at 1.92 Å (4 O), Zn at 2.04 Å (5 O)", "moved_from_there_Å": 1.05, "in_the_perfect_film_in_r²SCAN": {"C_Q_MHz": 4.24, "η": 0.88}, "C_Q_MHz": {"r²SCAN": 6.8, "LAK": 6.68, "HSE06": 6.94}, "η": {"r²SCAN": 0.67, "LAK": 0.76, "HSE06": 0.65}}, {"nucleus": "⁶⁷Zn of atom 68", "is": "a metal with a share of the trapped electrons", "neighbours": "O at 1.98, 1.98 and 2.29 Å; nearest metal Zn at 2.51 Å", "from_the_defect_Å": 2.93, "in_the_perfect_film": "O at 1.97, 2.00, 2.04, 2.11 and 2.24 Å; nearest metal Ga at 2.86 Å", "moved_from_there_Å": 0.78, "s_electrons_gained_in_r²SCAN": 0.1, "in_the_perfect_film_in_r²SCAN": {"C_Q_MHz": 23.3, "η": 0.24}, "C_Q_MHz": {"r²SCAN": 23.9, "LAK": 24.5, "HSE06": 24.9}, "η": {"r²SCAN": 0.56, "LAK": 0.6, "HSE06": 0.62}}, {"nucleus": "⁶⁷Zn of atom 69", "is": "a metal with a share of the trapped electrons", "neighbours": "O at 2.00, 2.09 and 2.10 Å; nearest metal Zn at 2.50 Å", "from_the_defect_Å": 4.71, "in_the_perfect_film": "O at 1.94, 1.96, 1.97 and 2.18 Å; nearest metal Zn at 2.75 Å", "moved_from_there_Å": 0.58, "s_electrons_gained_in_r²SCAN": 0.07, "in_the_perfect_film_in_r²SCAN": {"C_Q_MHz": 24.9, "η": 0.51}, "C_Q_MHz": {"r²SCAN": 19.3, "LAK": 20.0, "HSE06": 20.3}, "η": {"r²SCAN": 0.74, "LAK": 0.77, "HSE06": 0.8}}], "other_atoms_within_4_Å": {"columns": "the atom (and its neighbours), its distance from the defect in Å, C_Q in MHz in the perfect film in r²SCAN, the same here in r²SCAN, LAK and HSE06, and η here in r²SCAN", "rows": ["O 100 (GaZn2) 1.93 4.29 3.41 3.18 3.52 0.46", "Ga 0 (4 O) 2.31 19.4 -12.4 -12.3 -12.9 0.92", "Zn 47 (5 O, was 4 O) 2.50 23.6 -10.9 -11.1 -11.3 0.82", "O 155 (GaZn2) 2.59 4.35 4.60 4.23 4.78 0.40", "O 117 (Ga2Zn) 2.76 5.33 4.74 4.40 4.95 0.74", "Zn 37 (4 O) 2.80 20.7 22.1 22.5 22.4 0.20", "O 137 (GaZn3) 2.85 3.35 -3.34 -3.12 -3.51 0.04", "Zn 42 (4 O) 2.97 19.4 18.0 18.3 18.6 0.68", "O 113 (GaZn2) 3.01 5.35 5.01 4.70 5.15 0.61", "Ga 16 (4 O) 3.30 -21.2 -16.8 -16.8 -17.7 0.36", "O 136 (Ga2Zn) 3.46 4.72 4.40 4.13 4.59 0.92", "Zn 61 (4 O) 3.47 -23.2 -31.8 -32.2 -33.1 0.66", "Ga 33 (4 O) 3.53 -16.6 -7.8 -7.9 -8.1 0.71", "O 96 (GaZn2) 3.55 4.44 4.17 3.87 4.35 0.82", "O 74 (Ga2, was Ga2Zn) 3.57 5.78 4.40 4.11 4.60 0.85", "Zn 70 (4 O) 3.61 17.1 16.0 16.4 16.4 0.58", "O 148 (Ga3, was Ga4) 3.62 3.42 3.90 3.69 4.02 0.89", "O 142 (GaZn3) 3.63 -1.40 -1.37 -1.24 -1.50 0.63", "Ga 28 (4 O) 3.70 26.8 19.9 20.0 20.9 0.98", "O 126 (GaZn3) 3.82 2.89 -3.11 -3.00 -3.24 0.96", "O 91 (Ga2Zn) 3.91 4.44 4.29 3.99 4.44 0.59"]}, "run_times": ["r²SCAN ground state, with core levels and field gradients, in VASP, 2 runs (162 to 163 atoms): 400 to 701 s each on 16 vCPUs (AMD EPYC, Intel Xeon).", "LAK ground state, with core levels and field gradients, in VASP (163 atoms): 450 s on 16 vCPUs (Intel Xeon).", "HSE06 ground state, with core levels and field gradients, in VASP (163 atoms): 3,863 s on 16 vCPUs (AMD EPYC)."]}